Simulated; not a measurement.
{"formula": "MgTiIrIn", "space_group": "P4mm", "property": "magnetic moments under pressure", "method": {"name": "r²SCAN, from cells of slightly less and more volume with the shape and atoms relaxed, at 0 K", "program": "dft", "known_error": "In our tests of r²SCAN on three strongly magnetic metals, the net moment's fall with pressure was within 12% of the measured one in two of them, but three times too small in YFe₂, and in 29 crystals whose d ln m/d ln V was 1 or more, another meta-GGA found no magnetic order in half, and typically differed by a factor of two in the rest."}, "notes": ["The values leave out spin–orbit coupling."], "caution": "The crystal's structure or ground state is in some doubt; see the notes after the results.", "values": {"log_moment_slope_with_log_volume": 4.71, "hydrostatic_bulk_modulus_GPa": 91.9}, "structure": {"cell": {"a": 3.052, "c": 7.61}, "sites": [["Mg", "1a", 0, 0, 0], ["Ti", "1a", 0, 0, 0.4186], ["Ir", "1b", 0.5, 0.5, 0.2276], ["In", "1b", 0.5, 0.5, 0.6954]], "relaxed_in": "r²SCAN", "starting_structure": "a calculated one from the Alexandria database"}, "ground_state": {"method": "r²SCAN", "program": "dft", "energy_above_hull_meV_per_atom": 18, "magnetic_order": "antiferromagnetic", "kind_of_order_is_decided_in_this_method": false}, "notes_on_the_results": {"notes": ["With 2% less and more volume (steps of 0.02 in ln V), and the shape and atoms relaxed, in the same magnetic order, the pressure changes by +1.93 and −1.74 GPa, which is a bulk modulus of 91.9 GPa. Each 1% of volume changes a by 0.18% and c by 0.63%.", "The integral of the spin density's size, which is 0.09 μB per atom, changes by −9.64% when squeezed and by +9.21% when stretched, so d ln m/d ln V is 4.71.", "The remaining notes are on the crystal's structure and ground state.", "The magnetic order is undecided, since the lowest states are too close to rank with confidence. DFT often gives a metal weak moments that the real one lacks, so this one's may not be real."]}, "run_times": {"this_property": ["r²SCAN relaxation in a fixed cell, 5 runs (8 atoms, 676 k-points, spin-polarised): from 24 s (2 steps) to 43 s (4 steps) on 16 vCPUs (AMD EPYC), summing to 2.5 min."]}}